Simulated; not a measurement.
{"formula": "Y2Zn12Ga5", "space_group": "R-3m", "property": "Bader charges", "method": {"name": "r²SCAN, with Bader's analysis of the density", "program": "our DFT code", "known_error": "In our tests on over 100 crystals, our DFT code's and VASP's mean charges of an element differed by 0.01 e in the median, and by about 0.3 e at most, in perchlorates, where our DFT code's match a calculation with all the electrons."}, "notes": ["A Bader charge is not an oxidation state: in a salt it's usually smaller, and in an alloy it also counts how the atoms share the space.", "Our own script averages the atoms' charges, and gives any maximum of the density on a bond between two like atoms of a non-metal or metalloid to those atoms.", "Electrons between the atoms, as in an electride, count as an atom's unless the density has a maximum there."], "values": {"mean_charges_e": {"Y": 1.61, "Zn": -0.17, "Ga": -0.24}, "mean_basin_volumes_Å3": {"Y": 16.5, "Zn": 15.8, "Ga": 17.4}}, "structure": {"cell": {"a": 9.196, "c": 12.704}, "sites": [["Y", "6c", 0, 0, 0.3323], ["Zn", "18f", 0.3204, 0, 0], ["Zn", "18h", 0.1586, 0.8414, 0.4939], ["Ga", "6c", 0, 0, 0.0979], ["Ga", "9d", 0.5, 0, 0.5]], "relaxed_in": "r²SCAN", "starting_structure": "a calculated one from the Alexandria database"}, "ground_state": {"method": "r²SCAN", "program": "our DFT code", "energy_above_hull_meV_per_atom": 79, "magnetic_order": "none"}, "run_times": {"this_property": ["Our DFT code, r²SCAN single point with Bader charges (19 atoms, 400 k-points): 28 s on 16 vCPUs (Intel Xeon)."]}}